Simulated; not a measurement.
{"formula": "RbTbCdTe3", "space_group": "Cmcm", "property": "infrared spectrum", "method": {"name": "r²SCAN+rVV10, from the harmonic vibrations at Γ and the Born charges, with the response to a field in r²SCAN", "program": "our DFT code", "known_error": "In our tests of r²SCAN on 200 measured infrared and Raman lines of 41 crystals, half of the frequencies were within 1.6% and nine in ten within 7%, soft ones worst, but no intensity was compared with a measurement; none of those tests used our PAW files with 4f in the core."}, "notes": ["By symmetry, the optical modes are 5Ag + 4B1g + B2g + 5B3g, seen in Raman spectra alone; 6B1u + 6B2u + 4B3u, seen in infrared spectra alone; and 2Au, seen in neither.", "Only a few kinds of bond are examined in naming a mode's motion, so it may also stretch others.", "The lines are at their harmonic, transverse frequencies. Stability away from Γ wasn't calculated. Intensities are areas, averaged over directions and for a mole of the formula as it's written. A relative one has the largest as 100, and is null where symmetry forbids the line. Brackets give the direction of the field that is absorbed. Only the main shares of the kinetic energy are given.", "The values leave out spin–orbit coupling.", "The remaining notes are on the crystal's structure and ground state.", "Tb is calculated as trivalent, with its 4f electrons held in the core, so their moment and levels are left out. Its PAW file is pslibrary's, regenerated with an added f projector that was set by agreement with VASP.", "The gap in r²SCAN+rVV10 is typically 20 to 30% too narrow, by our tests.", "With spin–orbit coupling a gap in r²SCAN+rVV10 is usually too narrow, so it needn't be nearer the real one than the gap without.", "The ground state's values with spin–orbit coupling are our DFT code's without it, plus the changes that VASP finds in r²SCAN, since our DFT code can't add it with our PAW files that hold 4f electrons in the core."], "caution": "Some of these results are doubtful; see the notes after them.", "values": {"infrared_active_lines": 16, "strongest_line_cm-1": 97, "its_intensity_km_per_mol": 268, "total_intensity_km_per_mol": 754, "highest_polar_longitudinal_frequency_cm-1": 173, "lines": [{"frequency_cm-1": 27, "symmetry": "B1u (∥ c)", "relative_intensity": 0, "raman_active": false, "kinetic_energy": "Te 45%, Tb 32%, Rb 22%"}, {"frequency_cm-1": 39, "symmetry": "Au", "relative_intensity": null, "raman_active": false, "kinetic_energy": "Te 57%, Tb 43%"}, {"frequency_cm-1": 40, "symmetry": "Ag", "relative_intensity": null, "raman_active": true, "kinetic_energy": "Te 46%, Cd 39%"}, {"frequency_cm-1": 43, "symmetry": "B1g", "relative_intensity": null, "raman_active": true, "kinetic_energy": "Cd 40%, Te 36%, Rb 24%"}, {"frequency_cm-1": 52, "symmetry": "B3g", "relative_intensity": null, "raman_active": true, "kinetic_energy": "Rb 92%"}, {"frequency_cm-1": 53, "symmetry": "B3u (∥ a)", "relative_intensity": 0, "raman_active": false, "kinetic_energy": "Te 43%, Cd 32%, Tb 20%"}, {"frequency_cm-1": 55, "symmetry": "B2u (∥ b)", "relative_intensity": 0, "raman_active": false, "kinetic_energy": "Te 52%, Cd 27%, Tb 19%"}, {"frequency_cm-1": 58, "symmetry": "B3g", "relative_intensity": null, "raman_active": true, "kinetic_energy": "Te 57%, Cd 41%"}, {"frequency_cm-1": 59, "symmetry": "B1u (∥ c)", "relative_intensity": 3, "raman_active": false, "kinetic_energy": "Rb 58%, Te 25%, Tb 18%"}, {"frequency_cm-1": 66, "symmetry": "B1g", "relative_intensity": null, "raman_active": true, "kinetic_energy": "Rb 65%, Cd 19%, Te 16%"}, {"frequency_cm-1": 68, "symmetry": "B1u (∥ c)", "relative_intensity": 11, "raman_active": false, "kinetic_energy": "Te 38%, Tb 30%, Cd 24%"}, {"frequency_cm-1": 68, "symmetry": "B3u (∥ a)", "relative_intensity": 0, "raman_active": false, "kinetic_energy": "Rb 81%"}, {"frequency_cm-1": 75, "symmetry": "Ag", "relative_intensity": null, "raman_active": true, "kinetic_energy": "Rb 79%, Te 16%"}, {"frequency_cm-1": 79, "symmetry": "B2u (∥ b)", "relative_intensity": 17, "raman_active": false, "kinetic_energy": "Rb 84%"}, {"frequency_cm-1": 86, "symmetry": "B2g", "relative_intensity": null, "raman_active": true, "kinetic_energy": "Te 100%"}, {"frequency_cm-1": 90, "symmetry": "B1g", "relative_intensity": null, "raman_active": true, "kinetic_energy": "Te 90%"}, {"frequency_cm-1": 92, "symmetry": "B2u (∥ b)", "relative_intensity": 0, "raman_active": false, "kinetic_energy": "Tb 78%"}, {"frequency_cm-1": 96, "symmetry": "Au", "relative_intensity": null, "raman_active": false, "kinetic_energy": "Tb 57%, Te 43%"}, {"frequency_cm-1": 97, "symmetry": "B3u (∥ a)", "relative_intensity": 100, "raman_active": false, "kinetic_energy": "Tb 54%, Te 43%"}, {"frequency_cm-1": 99, "symmetry": "B3g", "relative_intensity": null, "raman_active": true, "kinetic_energy": "Te 93%"}, {"frequency_cm-1": 104, "symmetry": "B1u (∥ c)", "relative_intensity": 96, "raman_active": false, "kinetic_energy": "Te 54%, Tb 37%"}, {"frequency_cm-1": 109, "symmetry": "Ag", "relative_intensity": null, "raman_active": true, "kinetic_energy": "Te 94%"}, {"frequency_cm-1": 121, "symmetry": "B3g", "relative_intensity": null, "raman_active": true, "kinetic_energy": "Te 97%"}, {"frequency_cm-1": 121, "symmetry": "B1u (∥ c)", "relative_intensity": 0, "raman_active": false, "kinetic_energy": "Tb 50%, Te 45%"}, {"frequency_cm-1": 122, "symmetry": "B2u (∥ b)", "relative_intensity": 2, "raman_active": false, "kinetic_energy": "Te 96%"}, {"frequency_cm-1": 127, "symmetry": "Ag", "relative_intensity": null, "raman_active": true, "kinetic_energy": "Te 94%"}, {"frequency_cm-1": 131, "symmetry": "B1g", "relative_intensity": null, "raman_active": true, "kinetic_energy": "Te 58%, Cd 41%", "motion": "stretches Cd–Te"}, {"frequency_cm-1": 132, "symmetry": "B3u (∥ a)", "relative_intensity": 21, "raman_active": false, "kinetic_energy": "Te 58%, Cd 42%", "motion": "stretches Cd–Te"}, {"frequency_cm-1": 133, "symmetry": "B2u (∥ b)", "relative_intensity": 7, "raman_active": false, "kinetic_energy": "Tb 58%, Te 38%"}, {"frequency_cm-1": 145, "symmetry": "Ag", "relative_intensity": null, "raman_active": true, "kinetic_energy": "Te 51%, Cd 49%", "motion": "stretches Cd–Te"}, {"frequency_cm-1": 165, "symmetry": "B2u (∥ b)", "relative_intensity": 14, "raman_active": false, "kinetic_energy": "Te 43%, Cd 38%, Tb 18%", "motion": "stretches Cd–Te"}, {"frequency_cm-1": 166, "symmetry": "B3g", "relative_intensity": null, "raman_active": true, "kinetic_energy": "Cd 55%, Te 45%", "motion": "stretches Cd–Te"}, {"frequency_cm-1": 168, "symmetry": "B1u (∥ c)", "relative_intensity": 9, "raman_active": false, "kinetic_energy": "Cd 47%, Te 42%", "motion": "stretches Cd–Te"}]}, "structure": {"cell": {"a": 4.488, "b": 15.999, "c": 11.753}, "sites": [["Rb", "4c", 0, 0.2484, 0.25], ["Tb", "4a", 0, 0, 0], ["Cd", "4c", 0, 0.5389, 0.25], ["Te", "4c", 0, 0.9289, 0.25], ["Te", "8f", 0, 0.3695, 0.5484]], "relaxed_in": "r²SCAN+rVV10", "starting_structure": "a calculated one from the Open Quantum Materials Database"}, "ground_state": {"method": "r²SCAN+rVV10", "program": "our DFT code", "energy_above_hull_meV_per_atom": 0, "magnetic_order_without_4f_moments": "none"}, "notes_on_the_results": {"notes": ["The second strongest line, at 104 cm⁻¹, is 96% as strong as the strongest, so a small error could make them change places.", "The Born charges, as means over directions and each element's atoms, are 1.38 for Rb, 3.59 for Tb, 1.54 for Cd and −2.17 for Te. A line's dipole needn't follow from the mean Born charges, since their principal values run from 1.09 to 1.76 for Rb, from 1.72 to 4.66 for Tb, from 0.79 to 1.97 for Cd and from −3.20 to −1.19 for Te.", "The remaining notes are on the crystal's structure and ground state.", "The ground state's band edges weren't searched for again with spin–orbit coupling, so its gap with that may be too wide."]}, "run_times": {"this_property": ["Our DFT code, r²SCAN+rVV10 finite-difference Γ-point phonons with their ground state (12 atoms, 48 k-points): 13 min on 4 vCPUs (AMD EPYC).", "Our DFT code, r²SCAN DFPT permittivity and Born charges with their ground state (12 atoms, 48 k-points, 256-point k-mesh for the field's response in a reduced basis): 1.9 min on one H100 GPU.", "Together these used 52 vCPU-minutes and 1.9 min of an H100."]}}